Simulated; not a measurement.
{"formula": "MgGeN2", "space_group": "Pna2_1", "property": "point defect", "of": {"defect": "Ge on Mg's site"}, "method": {"name": "DD-RSH-CAM supercell at one k-point, with the atoms held where r²SCAN left them after a search in PBEsol, and corrected for its size", "program": "VASP 6.6.1, with our DFT code for the band gap and the permittivities, and pydefect 0.10.1 for the correction", "known_error": "This sort of defect wasn't checked systematically, but donors' levels deeper than 0.1 eV were 0.4 eV from measured ones on average, and anion vacancies' 0.2 eV."}, "notes": ["Charges from +2 to 0 were calculated, in a supercell of 64 atoms whose images lie 10.0 Å apart. There, at one mean-value k-point, away from Γ, VASP relaxed nine defect structures with PBEsol, and then, with r²SCAN, the best at each charge that the defect held. A relaxation stops, often at its first step in the second functional, once it is predicted to gain under 4 meV more in the first or 8 meV in the second, and that gain is counted. One that runs out of steps may have up to 50 meV left. The size correction (after Kumagai and Oba) uses a static permittivity of 8.0 to 9.4 by axis.", "Only the nearest neighbours are listed, so longer bonds may be left out.", "The remaining notes are on the crystal's structure and ground state.", "The gap in r²SCAN is typically 20 to 30% too narrow, by our tests."], "caution": "Some of these results are doubtful; see the notes after them.", "values": {"host_band_gap_eV": 4.86, "stable_charges": [2, 0], "further_charges_may_be_stable": true, "transition_levels": [{"charges": "+2/0", "above_valence_band_eV": 3.76, "below_conduction_band_eV": 1.09}]}, "structure": {"cell": {"a": 5.497, "b": 6.606, "c": 5.171}, "sites": [["Mg", "4a", 0.0849, 0.1234, 0], ["Ge", "4a", 0.0736, 0.6258, 0.0078], ["N", "4a", 0.0598, 0.6066, 0.3673], ["N", "4a", 0.1006, 0.1439, 0.406]], "relaxed_in": "r²SCAN", "starting_structure": "a calculated one from the Materials Project"}, "ground_state": {"method": "r²SCAN", "program": "our DFT code", "energy_above_hull_meV_per_atom": 0, "magnetic_order": "none"}, "notes_on_the_results": {"notes": ["VASP then ran DD-RSH-CAM on three of the defect's structures and on the perfect cell, with the atoms held. Those are the states that were stable in r²SCAN or might become so, and the hybrid hasn't tested any other charge. The valence-band top is the perfect cell's highest level, moved by r²SCAN's step from its k-point to the true top, and the gap of 4.9 eV is DD-RSH-CAM's by our DFT code. DD-RSH-CAM's share of exact exchange falls from 100% at short range to 22% at long range, which is the inverse of the crystal's electronic permittivity, and is half way between at 0.4 Å.", "As the Fermi level rises through the gap, the defect's charge goes from +2 to 0. (+2/0) lies 3.76 eV above the valence-band top and 1.09 eV below the conduction-band bottom. It takes more than one electron at once (negative U), and there the charge +1 lies 0.19 eV higher. No negative state was found to be stable in the gap.", "Counting from the valence-band top, the study from r²SCAN's energies, in HSE06's gap of 4.1 eV, has (+2/0) at 3.16 eV. That puts (+2/0) 0.99 eV below HSE06's conduction-band bottom.", "At a charge of +2, it has 4 N at 1.91 to 1.94 Å, where Mg had 4 N at 2.07 to 2.11 Å. At a charge of 0, it has 3 N at 2.04 to 2.11 Å, where Mg had 4 N at 2.07 to 2.11 Å, and one N atom has moved 0.7 Å away from the defect's site.", "No run was made at a negative charge, since the search stops where PBEsol shows no level of the defect's own for more electrons, so such a state isn't ruled out.", "The remaining notes are on the crystal's structure and ground state.", "An estimate puts this formula's other structure higher. It rests on a stored DFT result in our DFT code's r²SCAN+rVV10, shifted by a fit to the scale of our DFT code's r²SCAN. Only the shift depends on a structure that a learned potential relaxed."]}, "run_times": {"this_property": ["Our DFT code, r²SCAN DFPT permittivity and Born charges with their ground state (16 atoms, 54 k-points, 54-point k-mesh for the density and further k-points of its own for the field's response): 29 s on 16 vCPUs (Intel Xeon).", "Our DFT code, RPA@r²SCAN dielectric matrix at one q-point with its ground state (16 atoms, 2 k-points, 783 empty bands, 150 eV screening cutoff): 13 s on 16 vCPUs (AMD EPYC).", "Our DFT code, DD-RSH-CAM single point (16 atoms, 36 k-points): 28 s on 16 vCPUs (AMD EPYC).", "Our DFT code, DD-RSH-CAM's screened stand-in single point with band energies (16 atoms, 36 k-points, bands at 1 k-point): 35 s on 16 vCPUs (AMD EPYC).", "Our DFT code, r²SCAN single point (16 atoms, 54 k-points): 16 s on 4 vCPUs (AMD EPYC).", "Our DFT code, HSE06 single point with band energies (16 atoms, 36 k-points, bands at 1 k-point): 32 s on 16 vCPUs (Intel Xeon).", "Our DFT code, r²SCAN single point with band energies (16 atoms, 108 k-points, bands at 4 k-points): 24 s on 4 vCPUs (AMD EPYC).", "Our DFT code, r²SCAN DFPT Γ-point phonons, permittivity and Born charges with their ground state (16 atoms, 54 k-points, 54-point k-mesh for the density and further k-points of its own for the field's response): 37 s on 16 vCPUs (AMD EPYC).", "pydefect, finite-size charge corrections, 8 runs: 2 to 3 s each on 4 vCPUs, summing to 17 s.", "Its runs, timed or not, include those on the perfect crystal, and the semilocal search for the defect's structures."]}}